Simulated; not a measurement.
{"formula": "Y2IrP", "space_group": "Amm2", "property": "relaxed structure and formation energy", "method": {"name": "r²SCAN", "program": "our DFT code", "known_error": "On compounds other than oxides and halides in our tests, it missed measured formation enthalpies by 0.06 eV per atom and volumes by 1.6% on average. Its competing phases and elements may have used any of our builds. Put on one zero, their energies agreed within 0.13 meV per atom in nine of ten, but about one magnetic run in fifty ended in another state."}, "notes": ["A learned potential took the relaxation's first steps, and DFT finished it. No distortion of lower symmetry was looked for, except any that an order of spins or orbitals brings, so the crystal may be unstable against one.", "The values with spin–orbit coupling rest on a further run, with no atom moved. All the others leave it out. In our tests on six compounds, our DFT code and VASP differed by 0.01 eV per atom on average in the coupling's effect on the formation energy.", "The hull is built from a list of measured and predicted phases of these elements, in the same method. Most of those were relaxed by a learned potential and then loosely by DFT, which in a few left the potential's cell as it was.", "In our tests the cohesive energies of 22 transition metals missed by 0.4 eV per atom on average, and a compound carries its elements' errors in proportion.", "The states at the Fermi level are averaged over about 0.1 eV.", "A label such as Y1 counts that element's sites, in the structure's order.", "The formation energy is relative to hcp Y (ferromagnetic in r²SCAN, unlike the real metal; the moments lower that metal by about 40 meV per Y atom), fcc Ir and black P (measured enthalpies usually start from red P or else from white P, which lies higher).", "Our list of phases has no other structure of this formula, so none was compared."], "values": {"formation_energy_eV_per_atom": -1.264, "energy_above_hull_meV_per_atom": 104, "cohesive_energy_eV_per_atom": 5.95, "band_gap_eV": 0.0, "states_at_fermi_level_per_eV_per_atom": 0.34, "unenhanced_sommerfeld_coefficient_mJ_per_K2_per_mol_of_atoms": 0.81, "density_g_per_cm3": 7.91, "volume_Å3_per_atom": 21.04, "magnetic_order": "none", "formation_energy_with_spin_orbit_eV_per_atom": -1.25, "band_gap_with_spin_orbit_eV": 0.0, "states_at_fermi_level_with_spin_orbit_per_eV_per_atom": 0.35, "dimensions_of_bonding": 3, "is_polar": true, "nearest_neighbours_Å": {"Ir–P": 2.68, "Y–Ir": 2.89, "Y–P": 2.91}, "neighbours": {"Y1": "4 P at 2.91 Å, 3 Ir (1 at 2.92 and 2 at 3.03 Å) and 6 Y (2 at 3.59 and 4 at 3.67 Å)", "Y2": "4 Ir at 2.89 Å, 3 P at 2.98 Å and 6 Y (2 at 3.59 and 4 at 3.67 Å)", "Ir": "2 P at 2.68 Å and 7 Y (4 at 2.89, 1 at 2.92 and 2 at 3.03 Å)", "P": "2 Ir at 2.68 Å and 7 Y (4 at 2.91 and 3 at 2.98 Å)"}, "shortest_distances_of_other_pairs_Å": {"Ir–Ir": 3.86}, "lowest_mixture_of_other_formulas": [{"formula": "YP", "space_group": "Fm-3m", "share_of_atoms": 0.5, "formation_energy_eV_per_atom": -1.872, "structure_is_from": "the Materials Project"}, {"formula": "Y4Ir3", "space_group": "R-3m", "share_of_atoms": 0.35, "formation_energy_eV_per_atom": -0.859, "structure_is_from": "Alexandria"}, {"formula": "YIr2", "space_group": "Fd-3m", "share_of_atoms": 0.15, "formation_energy_eV_per_atom": -0.872, "structure_is_from": "the Materials Project"}], "energy_above_that_mixture_meV_per_atom": 104}, "structure": {"cell": {"a": 4.154, "b": 3.855, "c": 10.511}, "sites": [["Y", "2a", 0, 0, 0], ["Y", "2b", 0.5, 0, 0.2782], ["Ir", "2a", 0, 0, 0.7225], ["P", "2b", 0.5, 0, 0.5614]], "relaxed_in": "r²SCAN", "before_relaxation": {"source": "a calculated one from the Alexandria database", "space_group": "Amm2", "cell": {"a": 4.165, "b": 3.872, "c": 10.543}, "sites": [["Y", "2a", 0, 0, 0], ["Y", "2b", 0.5, 0, 0.2791], ["Ir", "2a", 0, 0, 0.7205], ["P", "2b", 0.5, 0, 0.5622]]}}, "notes_on_the_results": {"notes": ["Through its 4 P, Y1 shares edges with 6 Y, and corners with 12 Y (Y–P–Y 77 to 154°). Through its 3 P, Y2 shares edges with 2 Y, and corners with 14 Y (Y–P–Y 77 to 140°). That count leaves out Ir.", "No lower state came from starting with parallel or opposed spins."]}, "run_times": {"relaxation_and_ground_state": ["The learned potential PET-MAD, first guess at the structure, which DFT may not use (4 atoms): 12 s on 4 vCPUs (AMD EPYC).", "Our DFT code, r²SCAN single point, 11 runs: from 8 s (4 atoms, 120 k-points, spin-polarised) to 32 s (8 atoms, 200 k-points, spin-polarised, light settings) on 4 vCPUs, summing to 2.9 min.", "Our DFT code, r²SCAN single point (8 atoms, 270 k-points, spin-polarised, light settings): 9 s on 16 vCPUs (AMD EPYC).", "Our DFT code, r²SCAN relaxation (4 atoms, 480 k-points, 5 steps): 19 s on 4 vCPUs (AMD EPYC).", "Our DFT code, r²SCAN relaxation (4 atoms, 2,560 k-points, 5 steps): 22 s on 16 vCPUs (AMD EPYC).", "Our DFT code, r²SCAN single point with band energies (4 atoms, 560 k-points, bands at 418 k-points): 36 s on 4 vCPUs (Intel Xeon).", "Our DFT code, r²SCAN single point with density of states (4 atoms, 1,944 k-points): 32 s on 4 vCPUs (AMD EPYC).", "Our DFT code, r²SCAN+SOC single point with density of states (4 atoms, 1,944 k-points): 22 s on 16 vCPUs (AMD EPYC).", "Together these used 32 vCPU-minutes."]}}